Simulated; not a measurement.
{"formula": "RbNiVS3", "space_group": "P2_1/m", "property": "band gap", "method": {"name": "HSE06, without phonons or spin–orbit coupling", "program": "dft", "known_error": "In our tests on 44 magnetic insulators of 3d metals, HSE06 missed the measured gap, mostly an edge of absorption, by 0.7 eV on average, and was usually too wide."}, "notes": ["The least direct gap is taken within one spin.", "HSE06 can open a false gap in a magnetic chalcogenide, pnictide or intermetallic compound of V, Cr, Fe, Co or Ni that is really a metal, or make a real gap far too wide: in one of our tests three times the measured one.", "Coordinates of k are in the reciprocal axes of the conventional cell.", "The remaining notes are on the crystal's structure and ground state.", "Without a U, r²SCAN can turn an insulating sulfide or selenide with moments into a metal, as r²SCAN did GaV₄S₈ in our tests, though most such metals had no gap in HSE06 either.", "r²SCAN can give a metal moments that are too large, or that the real one lacks, and can choose the wrong order."], "caution": "Some of these results are doubtful; see the notes after them.", "values": {"band_gap_eV": 0.96, "gap_type": "between opposite spins", "valence_top_at": "Γ", "conduction_bottom_at": "zone-boundary point k = (0.5, 0.5, −0.5)", "least_direct_gap_eV": 1.25, "least_direct_gap_at": "zone-boundary point k = (0.5, 0, 0)"}, "structure": {"cell": {"a": 8.505, "b": 3.571, "c": 9.378, "beta": 118.4}, "sites": [["Rb", "2e", 0.0171, 0.25, 0.2556], ["Ni", "2e", 0.5178, 0.25, 0.601], ["V", "2e", 0.4662, 0.25, 0.1552], ["S", "2e", 0.3434, 0.25, 0.864], ["S", "2e", 0.6578, 0.25, 0.4406], ["S", "2e", 0.7287, 0.25, 0.8558]], "relaxed_in": "r²SCAN", "starting_structure": "a calculated one from the Open Quantum Materials Database"}, "ground_state": {"method": "r²SCAN", "program": "dft", "energy_above_hull_meV_per_atom": 50, "band_gap_eV": 0.0, "magnetic_order": "ferrimagnetic", "kind_of_order_is_decided_in_this_method": false}, "notes_on_the_results": {"notes": ["The valence top is in the minority spin, and the conduction bottom in the other.", "HSE06's state is the lower of two that were found with the d or f orbitals filled differently, by 16 meV per atom.", "The structure was relaxed as a metal's, since r²SCAN leaves it no gap."]}, "run_times": {"this_property": ["HSE06 single point with band energies, 2 runs (12 atoms, 72 k-points, bands at 13 k-points, spin-polarised): 3.3 to 4.1 min each on 16 vCPUs (Intel Xeon).", "PBEsol+U single point, 6 runs (12 atoms, 12 k-points, spin-polarised): 14 to 28 s each on 4 vCPUs (Intel Xeon), summing to 1.9 min.", "PBEsol+U search for the lowest filling of the orbitals (12 atoms, 12 k-points, spin-polarised, light settings): 3.7 min on 4 vCPUs (Intel Xeon).", "Together these used 2.3 vCPU-hours."]}}